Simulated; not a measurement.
{"formula": "LaMg14Al", "space_group": "Amm2", "property": "orbital make-up of the electronic states", "method": {"name": "r²SCAN, with Löwdin's projections of the states", "program": "our DFT code", "known_error": "In our tests on 61 crystals, our DFT code and VASP agreed within 0.05 eV on a centre and 1 point on a share nine times in ten, but another choice of orbitals often changes a share by 10 to 60% of itself, and typically moves a centre by 0.1 eV, or by 0.3 for an early metal's d and 0.7 for a metal's p."}, "notes": ["Our DFT code projects the states on free atoms' orbitals, made orthogonal by Löwdin's method, and our own script averages over energy, so counts and shares are approximate.", "A shell's centre is the mean energy of the middle 80% of its filled states, over all its element's atoms, and its marks are the means around their 10% and 90% points. Its count includes its share of the bonds, so a formally empty shell has one too.", "Energies are from the Fermi level, and states are counted down to −12 eV, or −17 for La 5d and Al 3p. A shell may have gaps between its marks, so its centre is a mean and needn't be a level. Weight in a distant band can pull a mark far out, and the centre too.", "Densities of states are of both spins, and are converged to about 5%, except beside narrow peaks and in dips. Those at the Fermi level are averaged over about 0.1 eV, so beside a steep edge they take in its tail.", "The d shell of La is wide enough to take in part of the neighbours' states, so its weight in the filled states and at the Fermi level can be too high.", "The f shell of La is empty in the free atom, so its count is mixed in from other states, and its weight in the filled states and at the Fermi level depends much on the projection."], "caution": "Some of these results are doubtful; see the notes after them.", "values": {"filled_shells": {"La 5d": {"electrons_per_atom": 3.6, "centre_eV": -1.39, "lower_mark_eV": -3.8, "upper_mark_eV": -0.3}, "La 4f": {"electrons_per_atom": 0.1, "centre_eV": -1.11, "lower_mark_eV": -2.9, "upper_mark_eV": -0.1}, "Al 3p": {"electrons_per_atom": 3.2, "centre_eV": -2.18, "lower_mark_eV": -4.7, "upper_mark_eV": -0.6}}, "states_at_the_fermi_level_per_eV_per_atom": 0.4, "mean_states_per_eV_per_atom_in_ranges_from_the_fermi_level": {"−1.5 to 0 eV": 0.47, "−0.3 to 0 eV": 0.4, "0 to 0.3 eV": 0.44, "0 to 1.5 eV": 0.48}, "shares_at_the_fermi_level_percent": {"La 5d": 16, "Al 3p": 6, "La 4f": 1, "the rest": 77}, "states_at_the_fermi_level_per_eV_per_atom_of_its_element": {"La 5d": 1.01, "La 4f": 0.083, "Al 3p": 0.37}}, "structure": {"cell": {"a": 10.283, "b": 6.374, "c": 11.501}, "sites": [["La", "2a", 0, 0, 0], ["Mg", "2b", 0.5, 0, 0.0117], ["Mg", "2b", 0.5, 0, 0.5098], ["Mg", "4c", 0.2308, 0, 0.3553], ["Mg", "4c", 0.2618, 0, 0.8437], ["Mg", "4d", 0, 0.2434, 0.7492], ["Mg", "4e", 0.5, 0.243, 0.2624], ["Mg", "8f", 0.2556, 0.249, 0.5999], ["Al", "2a", 0, 0, 0.5257]], "relaxed_in": "r²SCAN", "starting_structure": "a calculated one from the Alexandria database"}, "ground_state": {"method": "r²SCAN", "program": "our DFT code", "energy_above_hull_meV_per_atom": 81, "magnetic_order": "none"}, "notes_on_the_results": {"notes": ["Within 1.5 eV of the Fermi level the density of states, per eV and atom and averaged over about 0.1 eV, is highest (0.57) at the upper end of that range. Within 1.5 eV of the Fermi level it is lowest (0.39) at −0.40 eV.", "The rest of the states lies in shells that aren't named, such as most elements' outer s, or in no orbital, as between the atoms. At the Fermi level it is so large that the named shells are a poor description. Most metals' empty p shells aren't projected on, so their neighbours' counts and shares take in part of that weight.", "The remaining notes are on the crystal's structure and ground state.", "Learned potentials relaxed some other structures of this formula and put them higher, and DFT didn't calculate them, so one may still be lower."]}, "run_times": {"this_property": ["Our DFT code, r²SCAN single point with density of states (16 atoms, 196 k-points, 1,008-point k-mesh for the density of states): 74 s on 16 vCPUs (AMD EPYC)."]}}